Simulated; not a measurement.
{"formula": "CsPbInCl6", "space_group": "P312", "property": "refractive index and optical absorption", "method": {"name": "r²SCAN+rVV10 by independent particles, moved to HSE06's gap, without excitons, local fields, phonons or spin–orbit coupling", "program": "dft", "known_error": "In our tests on 54 crystals with direct gaps over 1.2 eV, it missed the refractive index measured below the gap by 3% on average, while Abbe numbers were about a quarter too high, and absorption near the edge was often only half the measured."}, "notes": ["If p, d or f levels of Pb form a band edge, spin–orbit coupling mixes them, which can brighten a weak or forbidden transition, though not one that parity forbids, and can shrink the spread between polarisations.", "The onsets rest on HSE06's gap, which is too narrow in such halides, and leave out excitons, which lower a real edge and so take back part of that error. In our tests on five, that gap lay from 1.5 eV under the measured edge of absorption to 0.3 above it.", "In our tests on five halides of Tl or Pb, HSE06's gap with the coupling was 0.4 to 1.0 eV narrower than the measured one.", "Coordinates of k are in the reciprocal axes of the conventional cell.", "The remaining notes are on the crystal's structure and ground state.", "Without spin–orbit coupling, the gap in r²SCAN+rVV10 of a halide of Tl or Pb is typically about 10% too narrow."], "caution": "Some of these results are doubtful; see the notes after them.", "structure": {"cell": {"a": 7.138, "c": 7.312}, "sites": [["Cs", "1a", 0, 0, 0], ["Pb", "1d", "1/3", "2/3", 0.5], ["In", "1f", "2/3", "1/3", 0.5], ["Cl", "6l", 0.3898, 0.0374, 0.7042]], "relaxed_in": "r²SCAN+rVV10", "starting_structure": "a calculated one from the Alexandria database"}, "values": {"refractive_index_at_long_wavelengths": 1.73, "electronic_permittivity": 2.98, "refractive_index_at_589_nm": 1.76, "refractive_index_at_589_nm_by_polarisation": {"across c": 1.77, "along c": 1.74}, "birefringence_at_long_wavelengths": 0.034, "birefringence_at_589_nm": 0.038, "abbe_number": 29, "onset_of_direct_absorption_at_1_per_μm_eV": 4.77, "onset_above_band_gap_eV": 0.24, "onset_of_direct_absorption_at_10_per_μm_eV": 5.63, "direct_absorption_at_589_nm_per_μm": 0, "efficiency_of_an_ideal_solar_cell_0.5_μm_thick_by_direct_absorption_percent": 0.0}, "ground_state": {"method": "r²SCAN+rVV10", "program": "dft", "energy_above_hull_meV_per_atom": 67, "magnetic_order": "none"}, "notes_on_the_results": {"notes": ["Every transition is moved up by 0.70 eV, which makes the least direct gap 4.77 eV, as in HSE06. The band gap in HSE06 is 4.53 eV, and without phonons nothing is absorbed between the two.", "The transition across r²SCAN+rVV10's least direct gap, at a point near k = (0.08, 0.08, 0), is weak: its Kane energy 2|p|²/m is 0.12 eV, as a mean over polarisations (0.17 across c and 0.00 along c). The first transition at that point whose mean Kane energy is 1 eV or more lies 0.95 eV higher.", "Some polarisation reaches 1 per μm at 4.77 eV, and each has done so by 5.40 eV. But they don't all reach it at once until 5.56 eV. By axis, it is first reached at 4.77 eV across c and 5.39 eV along c.", "Up to 12 eV, the mean ε₂, smoothed by 0.1 eV, has 5 peaks, of which the lowest in energy and the most prominent are 4.7 at 6.4 eV, 4.3 at 7.2 eV, 5.5 at 7.6 eV and 3.1 at 9.4 eV.", "Spin–orbit coupling, which is left out, narrows the least direct gap by 0.13 eV, and may move the onsets by as much."]}, "run_times": {"this_property": ["HSE06 single point with band energies (9 atoms, 3×3×3 k-mesh, bands at 7 k-points): 40 s on 16 vCPUs (Intel Xeon).", "r²SCAN+rVV10 single point with independent-particle optics (9 atoms, 4×4×4 k-mesh, 95 bands, k·p interpolation between the k-points): 23 s on 4 vCPUs (AMD EPYC).", "r²SCAN+rVV10 single point with independent-particle optics (9 atoms, 4×4×4 k-mesh, 1 k-point for the optics, 26 empty bands): 17 s on 4 vCPUs (AMD EPYC).", "Together these used 13 vCPU-minutes."]}}